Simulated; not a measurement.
{"material": "NiSb on Ga₂AsP(001)", "family": "semiconductors under one contact", "design": {"semiconductor": "Ga2AsP", "face": "(001)", "contact": "NiSb"}, "name": "NiSb on Ga₂AsP(001)", "semiconductor": "Ga2AsP", "semiconductor_face": "(001)", "contact": "NiSb", "contact_structure": "NiAs type", "contact_space_group": "P6_3/mmc", "spin": "none, so any magnetic order is left out", "terminating_element": null, "segregated_element": null, "method": "Periodic cells of alternating semiconductor and contact, each with two interfaces and its own orientation of the contact, which takes the strain. The learned potential PET-MAD chose each cell's endings and arrangement. Our DFT code then relaxed all but the semiconductor's middle in r²SCAN (PAW, 480 eV). A barrier joins r²SCAN's Fermi level to the bulk's HSE06 band edges through the electrostatic potential in that middle, with spin–orbit coupling in the valence edge. It and the interface energy are means of the cell's two interfaces. The interface energy is against the bulk semiconductor and the strained contact, whose strain energy is the learned potential's, at the chemical potentials given, which are in the middle of any range that is left free, and against the pure element for any added atoms. That with no reservoir has each cell at the potentials that favour it least, of those that the two crystals allow with the difference between the two mixed elements held as given. A relaxation has settled once its forces are under 0.12 eV/Å and the next step promises under 0.03 eV, or once they are under 0.35 eV/Å and two steps have gained under 0.03 eV.", "check_against_measurements": {"summary": "The calculated electron barriers were compared with 84 published values, for cleanly laid metals and a few silicides on 16 semiconductors, and their difference between two semiconductors under one contact was 0.42 eV off (root mean square), or 0.38 eV without two partly finished cases. Diamond, SiC, GaN and ZnO were then set aside, as their barriers had been 0.6 to 1.2 eV off in separate checks of changing the contact, and on the other eleven it was 0.30 eV off, against 0.58 eV for predicting none, with barriers that were 0.16 eV too low on average, and nearly 0.4 eV on ZnS, ZnTe and CdTe. The difference between two contacts on one III–V crystal was worse than predicting none, and so was that between two nitrides or other such compounds on Si or Ge. On Ge, counting a later comparison, six of the seven contacts that were calculated under 0.35 eV measure 0.49 to 0.60. The ordered alloys, InAs, GaSb, AlSb, AlP, BP, BAs, BeTe, CdSe, the polar faces of CdS, compound contacts on any of these but Si and Ge, hole barriers, interface energies and the effect of changing the face are unchecked.", "properties": {"electron barrier": {"bar": "missed, with an error in a change of 0.42 eV, against a bar of 0.40 and 1.50 for predicting no change, once two partly finished cases are counted", "least_change_taken_as_resolved": "0.45 eV"}}, "failed": {"a barrier's change between two contacts on one III–V crystal": "an error in a change of 0.22 eV, against a bar of 0.40 and 0.17 for predicting no change", "a barrier's change between two nitrides or other such compounds on Si or Ge": "an error in a change of 0.36 eV, against a bar of 0.40 and 0.26 for predicting no change"}}, "notes": ["arsenic's chemical potential is against its layers as r²SCAN relaxed them, which lie much further apart than in grey arsenic", "every interface is clean and at 0 K; the search lets the outer 3 to 4 Å of each crystal mix, which for a reactive metal can take up most or all of the contact, as that may be only 11 Å thick", "the search is short and can miss the lowest arrangement, and the barriers have no image lowering or band bending", "the k-mesh is shifted to leave out the zone's centre, so states at a band's very edge aren't sampled; a negative barrier means that the Fermi level lies in the band, and its size is rough", "VASP supplied the band edges' small steps from the k-mesh to the true extrema, and the spin–orbit shift", "the two mixed elements' chemical potentials differ as the energies of formation of GaAs and GaP do, or as nearly as the contact allows", "Ga₂AsP is an ordered crystal, which stands for the alloy with equal parts"], "caution": "Some of these results are doubtful; see the notes after them.", "electron_barrier_eV": 1.18, "hole_barrier_eV": 0.63, "hse06_band_gap_eV": 1.81, "interface_energy_J_per_m2": 0.93, "interface_energy_with_no_reservoir_J_per_m2": 1.19, "values_are": "means over the cells", "cells_without_a_result": 0, "barrier_standard_error_eV": 0.1, "barrier_standard_error_is": "from these cells' scatter", "chemical_potentials_against_the_elements_eV": {"Ga": -0.44, "As": -0.44, "P": -0.59, "Ni": -0.25, "Sb": -0.25}, "cells": [{"contact_face": "(10-11)", "contact_strains_percent": [-0.0, -4.1], "area_angstrom2": 92.7, "formula": "As30Ga60Ni36P24Sb40", "electron_barrier_eV": 1.28, "hole_barrier_eV": 0.53, "interface_energy_J_per_m2": 0.93, "k_mesh": [4, 2, 1], "largest_force_eV_per_angstrom": 0.035, "relaxation_settled": true, "thickest_mixed_layer_angstrom": 0.0, "contact_atoms": 76, "contact_atoms_over_3.6_angstrom_from_the_semiconductors": 58, "structure_from_the_learned_potential": {"lattice_angstrom": [[7.861, 0.0, 0.0], [0.0, 11.792, 0.0], [-0.448, -4.607, 41.446]], "species": ["Ni", "Ni", "Sb", "Sb", "Ni", "Ni", "Sb", "Sb", "Ni", "Ni", "Ni", "Ni", "Ni", "Ni", "Sb", "Sb", "Ni", "Ni", "Sb", "Sb", "Sb", "Sb", "Sb", "Sb", "Ga", "Ga", "Ga", "Ga", "Ga", "Ga", "As", "As", "As", "As", "As", "As", "Ga", "Ga", "Ga", "Ga", "Ga", "Ga", "P", "P", "P", "P", "P", "P", "Ga", "Ga", "Ga", "Ga", "Ga", "Ga", "As", "As", "As", "As", "As", "As", "Ga", "Ga", "Ga", "Ga", "Ga", "Ga", "P", "P", "P", "P", "P", "P", "Ga", "Ga", "Ga", "Ga", "Ga", "Ga", "As", "As", "As", "As", "As", "As", "Ga", "Ga", "Ga", "Ga", "Ga", "Ga", "P", "P", "P", "P", "P", "P", "Ga", "Ga", "Ga", "Ga", "Ga", "Ga", "As", "As", "As", "As", "As", "As", "Ga", "Ga", "Ga", "Ga", "Ga", "Ga", "P", "P", "P", "P", "P", "P", "Ga", "Ga", "Ga", "Ga", "Ga", "Ga", "As", "As", "As", "As", "As", "As", "Ga", "Ga", "Ga", "Ga", "Ga", "Ga", "Sb", "Sb", "Sb", "Sb", "Ni", "Ni", "Sb", "Sb", "Ni", "Ni", "Sb", "Sb", "Ni", "Ni", "Ni", "Ni", "Sb", "Sb", "Sb", "Sb", "Ni", "Ni", "Ni", "Ni", "Sb", "Sb", "Sb", "Sb", "Ni", "Ni", "Ni", "Ni", "Sb", "Sb", "Sb", "Sb", "Ni", "Ni", "Ni", "Ni", "Sb", "Sb", "Sb", "Sb", "Ni", "Ni", "Ni", "Ni", "Sb", "Sb", "Sb", "Sb"], "cartesian_positions_angstrom": [[1.96, 2.055, -16.52], [5.89, 2.049, -16.519], [1.96, 9.564, -16.361], [5.891, 9.573, -16.359], [3.923, 7.932, -16.451], [-0.0, 7.933, -16.45], [3.926, 3.672, -16.192], [-0.007, 3.672, -16.191], [1.959, 0.024, -15.076], [5.89, 0.036, -15.059], [3.932, 5.93, -14.948], [7.849, 5.93, -14.949], [1.967, 9.626, -13.905], [5.898, 9.672, -13.882], [1.963, 2.245, -13.889], [5.893, 2.26, -13.886], [3.932, 3.779, -13.617], [-0.005, 3.778, -13.616], [7.816, 8.108, -13.603], [3.979, 8.108, -13.601], [3.924, 11.228, -13.46], [0.003, 11.23, -13.459], [1.961, 5.37, -13.214], [5.892, 5.401, -13.184], [3.898, 3.956, -11.286], [0.024, 3.956, -11.285], [3.213, 7.86, -11.018], [0.721, 7.86, -11.022], [3.209, 11.77, -10.961], [0.718, 11.769, -10.962], [3.922, 1.996, -9.801], [0.01, 1.995, -9.801], [0.008, 5.875, -9.773], [3.925, 5.874, -9.772], [3.903, 9.81, -9.712], [0.029, 9.807, -9.714], [5.896, 1.961, -8.342], [5.896, 5.908, -8.33], [1.966, 2.025, -8.308], [5.895, 9.823, -8.326], [1.966, 5.842, -8.298], [1.966, 9.813, -8.233], [5.896, 0.003, -6.973], [5.896, 3.93, -6.979], [5.896, 7.861, -6.962], [1.965, 11.823, -6.956], [1.965, 3.928, -6.922], [1.964, 7.823, -6.94], [0.0, 0.0, -5.61], [0.0, 3.931, -5.61], [0.0, 7.862, -5.61], [3.93, 11.792, -5.61], [3.93, 3.931, -5.61], [3.93, 7.862, -5.61], [0.0, 1.965, -4.171], [0.0, 5.896, -4.171], [0.0, 9.827, -4.171], [3.93, 1.965, -4.171], [3.93, 5.896, -4.171], [3.93, 9.827, -4.171], [5.896, 1.965, -2.731], [5.896, 5.896, -2.731], [5.896, 9.827, -2.731], [1.965, 1.965, -2.731], [1.965, 5.896, -2.731], [1.965, 9.827, -2.731], [5.896, 0.0, -1.39], [5.896, 3.931, -1.39], [5.896, 7.862, -1.39], [1.965, 11.792, -1.39], [1.965, 3.931, -1.39], [1.965, 7.862, -1.39], [0.0, 0.0, -0.048], [0.0, 3.931, -0.048], [0.0, 7.862, -0.048], [3.93, 11.792, -0.048], [3.93, 3.931, -0.048], [3.93, 7.862, -0.048], [0.0, 1.965, 1.39], [0.0, 5.896, 1.39], [0.0, 9.827, 1.39], [3.93, 1.965, 1.39], [3.93, 5.896, 1.39], [3.93, 9.827, 1.39], [5.896, 1.965, 2.83], [5.896, 5.896, 2.83], [5.896, 9.827, 2.83], [1.965, 1.965, 2.83], [1.965, 5.896, 2.83], [1.965, 9.827, 2.83], [5.896, 0.0, 4.172], [5.896, 3.931, 4.172], [5.896, 7.862, 4.172], [1.965, 11.792, 4.172], [1.965, 3.931, 4.172], [1.965, 7.862, 4.172], [0.0, 0.0, 5.513], [0.0, 3.931, 5.513], [0.0, 7.862, 5.513], [3.93, 11.792, 5.513], [3.93, 3.931, 5.513], [3.93, 7.862, 5.513], [0.002, 1.973, 6.948], [0.004, 5.896, 6.965], [-0.005, 9.817, 6.937], [3.932, 1.973, 6.948], [3.934, 5.896, 6.965], [3.925, 9.817, 6.937], [5.89, 9.82, 8.37], [1.96, 9.82, 8.37], [5.898, 1.963, 8.388], [1.968, 1.963, 8.389], [1.97, 5.905, 8.414], [5.901, 5.905, 8.414], [5.824, 11.776, 9.688], [1.894, 11.776, 9.688], [2.012, 3.93, 9.76], [5.943, 3.93, 9.761], [5.917, 7.876, 9.757], [1.987, 7.876, 9.757], [7.777, 11.759, 11.02], [3.847, 11.76, 11.02], [0.058, 3.918, 11.124], [3.988, 3.918, 11.124], [0.028, 7.906, 11.123], [3.958, 7.907, 11.123], [3.828, 1.909, 12.501], [7.759, 1.909, 12.502], [4.241, 5.921, 12.562], [0.311, 5.921, 12.562], [7.716, 9.865, 12.558], [3.785, 9.865, 12.558], [1.85, 1.174, 13.735], [5.78, 1.174, 13.735], [5.719, 10.454, 13.965], [1.788, 10.454, 13.965], [6.277, 6.172, 14.014], [2.347, 6.172, 14.015], [7.32, 8.122, 15.872], [3.39, 8.122, 15.873], [1.532, 2.304, 16.124], [5.462, 2.304, 16.124], [5.418, 9.713, 16.269], [1.487, 9.713, 16.269], [5.433, 5.391, 16.449], [1.502, 5.391, 16.45], [3.485, 3.863, 16.555], [7.415, 3.863, 16.556], [3.474, 11.239, 16.617], [7.404, 11.239, 16.617], [5.435, 7.607, 17.665], [1.504, 7.607, 17.665], [3.48, 1.695, 17.734], [7.411, 1.695, 17.734], [5.432, 9.855, 18.896], [1.501, 9.855, 18.896], [7.414, 3.95, 19.051], [3.483, 3.95, 19.051], [1.521, 5.6, 19.193], [5.452, 5.599, 19.19], [3.471, 11.478, 19.234], [7.401, 11.478, 19.234], [5.44, 1.309, 19.445], [1.51, 1.309, 19.445], [7.408, 7.231, 19.353], [3.478, 7.231, 19.353], [1.518, 3.538, 20.664], [5.448, 3.539, 20.664], [3.468, 9.436, 20.621], [7.399, 9.436, 20.621], [7.408, 11.673, 21.857], [3.478, 11.673, 21.857], [1.51, 5.798, 21.811], [5.44, 5.8, 21.808], [1.515, 1.51, 22.127], [5.445, 1.511, 22.127], [3.476, 7.41, 22.034], [7.407, 7.41, 22.034], [7.412, 3.114, 22.351], [3.481, 3.114, 22.351], [1.508, 9.043, 22.3], [5.438, 9.044, 22.299], [3.478, 5.371, 23.487], [7.405, 5.371, 23.486], [5.442, 11.282, 23.546], [1.511, 11.282, 23.546], [1.513, 1.693, 24.819], [5.444, 1.696, 24.815], [3.475, 7.614, 24.69], [7.408, 7.614, 24.69]]}, "structure_relaxed_in_r2scan": {"lattice_angstrom": [[7.861, 0.0, 0.0], [0.0, 11.792, 0.0], [-0.457, -4.641, 41.449]], "species": ["Ni", "Ni", "Sb", "Sb", "Ni", "Ni", "Sb", "Sb", "Ni", "Ni", "Ni", "Ni", "Ni", "Ni", "Sb", "Sb", "Ni", "Ni", "Sb", "Sb", "Sb", "Sb", "Sb", "Sb", "Ga", "Ga", "Ga", "Ga", "Ga", "Ga", "As", "As", "As", "As", "As", "As", "Ga", "Ga", "Ga", "Ga", "Ga", "Ga", "P", "P", "P", "P", "P", "P", "Ga", "Ga", "Ga", "Ga", "Ga", "Ga", "As", "As", "As", "As", "As", "As", "Ga", "Ga", "Ga", "Ga", "Ga", "Ga", "P", "P", "P", "P", "P", "P", "Ga", "Ga", "Ga", "Ga", "Ga", "Ga", "As", "As", "As", "As", "As", "As", "Ga", "Ga", "Ga", "Ga", "Ga", "Ga", "P", "P", "P", "P", "P", "P", "Ga", "Ga", "Ga", "Ga", "Ga", "Ga", "As", "As", "As", "As", "As", "As", "Ga", "Ga", "Ga", "Ga", "Ga", "Ga", "P", "P", "P", "P", "P", "P", "Ga", "Ga", "Ga", "Ga", "Ga", "Ga", "As", "As", "As", "As", "As", "As", "Ga", "Ga", "Ga", "Ga", "Ga", "Ga", "Sb", "Sb", "Sb", "Sb", "Ni", "Ni", "Sb", "Sb", "Ni", "Ni", "Sb", "Sb", "Ni", "Ni", "Ni", "Ni", "Sb", "Sb", "Sb", "Sb", "Ni", "Ni", "Ni", "Ni", "Sb", "Sb", "Sb", "Sb", "Ni", "Ni", "Ni", "Ni", "Sb", "Sb", "Sb", "Sb", "Ni", "Ni", "Ni", "Ni", "Sb", "Sb", "Sb", "Sb", "Ni", "Ni", "Ni", "Ni", "Sb", "Sb", "Sb", "Sb"], "cartesian_positions_angstrom": [[1.966, 2.084, -16.51], [5.897, 2.079, -16.492], [1.964, 9.584, -16.39], [5.895, 9.586, -16.361], [3.928, 7.962, -16.474], [-0.002, 7.961, -16.473], [3.932, 3.691, -16.198], [-0.003, 3.691, -16.197], [1.962, 0.026, -15.114], [5.896, 0.028, -15.086], [3.931, 5.948, -14.959], [7.856, 5.95, -14.959], [1.969, 9.619, -13.947], [5.898, 9.653, -13.88], [1.964, 2.218, -13.858], [5.895, 2.228, -13.848], [3.932, 3.784, -13.618], [-0.003, 3.784, -13.618], [7.826, 8.113, -13.579], [3.968, 8.112, -13.58], [3.921, 11.227, -13.493], [0.007, 11.227, -13.492], [1.964, 5.357, -13.268], [5.895, 5.388, -13.247], [3.907, 3.956, -11.284], [0.022, 3.956, -11.284], [3.204, 7.855, -10.996], [0.719, 7.855, -10.991], [3.206, 11.759, -10.972], [0.723, 11.76, -10.97], [3.924, 1.988, -9.803], [0.003, 1.988, -9.803], [-0.002, 5.873, -9.757], [3.929, 5.873, -9.758], [3.917, 9.806, -9.711], [0.01, 9.807, -9.71], [5.894, 1.96, -8.332], [5.894, 5.906, -8.307], [1.964, 2.017, -8.307], [5.895, 9.823, -8.305], [1.964, 5.839, -8.287], [1.964, 9.811, -8.234], [5.895, 0.003, -6.969], [5.895, 3.926, -6.973], [5.895, 7.862, -6.955], [1.965, 11.819, -6.956], [1.965, 3.923, -6.921], [1.965, 7.824, -6.939], [0.0, 0.0, -5.61], [0.0, 3.931, -5.61], [0.0, 7.862, -5.61], [3.93, 11.792, -5.61], [3.93, 3.931, -5.61], [3.93, 7.862, -5.61], [0.0, 1.965, -4.171], [0.0, 5.896, -4.171], [0.0, 9.827, -4.171], [3.93, 1.965, -4.171], [3.93, 5.896, -4.171], [3.93, 9.827, -4.171], [5.896, 1.965, -2.731], [5.896, 5.896, -2.731], [5.896, 9.827, -2.731], [1.965, 1.965, -2.731], [1.965, 5.896, -2.731], [1.965, 9.827, -2.731], [5.896, 0.0, -1.39], [5.896, 3.931, -1.39], [5.896, 7.862, -1.39], [1.965, 11.792, -1.39], [1.965, 3.931, -1.39], [1.965, 7.862, -1.39], [0.0, 0.0, -0.048], [0.0, 3.931, -0.048], [0.0, 7.862, -0.048], [3.93, 11.792, -0.048], [3.93, 3.931, -0.048], [3.93, 7.862, -0.048], [0.0, 1.965, 1.39], [0.0, 5.896, 1.39], [0.0, 9.827, 1.39], [3.93, 1.965, 1.39], [3.93, 5.896, 1.39], [3.93, 9.827, 1.39], [5.896, 1.965, 2.83], [5.896, 5.896, 2.83], [5.896, 9.827, 2.83], [1.965, 1.965, 2.83], [1.965, 5.896, 2.83], [1.965, 9.827, 2.83], [5.896, 0.0, 4.172], [5.896, 3.931, 4.172], [5.896, 7.862, 4.172], [1.965, 11.792, 4.172], [1.965, 3.931, 4.172], [1.965, 7.862, 4.172], [0.0, 0.0, 5.513], [0.0, 3.931, 5.513], [0.0, 7.862, 5.513], [3.93, 11.792, 5.513], [3.93, 3.931, 5.513], [3.93, 7.862, 5.513], [-0.001, 1.973, 6.949], [0.003, 5.899, 6.963], [-0.006, 9.82, 6.943], [3.93, 1.973, 6.95], [3.934, 5.899, 6.963], [3.925, 9.82, 6.943], [5.889, 9.821, 8.377], [1.958, 9.821, 8.376], [5.895, 1.969, 8.387], [1.965, 1.969, 8.387], [1.969, 5.91, 8.41], [5.899, 5.91, 8.41], [5.826, 11.785, 9.688], [1.895, 11.785, 9.688], [2.004, 3.938, 9.749], [5.935, 3.938, 9.748], [5.919, 7.878, 9.761], [1.988, 7.878, 9.761], [7.777, 11.778, 11.019], [3.847, 11.778, 11.019], [0.048, 3.921, 11.094], [3.978, 3.92, 11.093], [0.03, 7.912, 11.12], [3.959, 7.913, 11.119], [3.822, 1.94, 12.497], [7.752, 1.94, 12.498], [4.229, 5.913, 12.546], [0.3, 5.914, 12.549], [7.713, 9.876, 12.561], [3.784, 9.876, 12.561], [1.845, 1.165, 13.718], [5.775, 1.164, 13.72], [5.716, 10.436, 13.992], [1.785, 10.436, 13.991], [6.264, 6.173, 14.001], [2.338, 6.173, 14.003], [7.332, 8.131, 15.91], [3.405, 8.133, 15.907], [1.532, 2.313, 16.135], [5.462, 2.313, 16.136], [5.428, 9.703, 16.315], [1.496, 9.7, 16.313], [5.44, 5.401, 16.451], [1.509, 5.402, 16.451], [3.485, 3.869, 16.574], [7.416, 3.868, 16.574], [3.478, 11.259, 16.579], [7.412, 11.258, 16.58], [5.447, 7.591, 17.703], [1.522, 7.593, 17.702], [3.481, 1.696, 17.754], [7.41, 1.694, 17.753], [5.434, 9.846, 18.921], [1.505, 9.847, 18.917], [7.405, 3.949, 19.06], [3.478, 3.951, 19.06], [1.508, 5.583, 19.236], [5.438, 5.587, 19.248], [3.478, 11.467, 19.227], [7.408, 11.467, 19.228], [5.444, 1.289, 19.435], [1.514, 1.287, 19.439], [7.409, 7.231, 19.362], [3.479, 7.231, 19.364], [1.52, 3.525, 20.674], [5.45, 3.524, 20.675], [3.47, 9.433, 20.644], [7.396, 9.432, 20.641], [7.404, 11.659, 21.869], [3.474, 11.66, 21.87], [1.511, 5.793, 21.826], [5.442, 5.789, 21.835], [1.51, 1.496, 22.111], [5.44, 1.495, 22.111], [3.48, 7.402, 22.052], [7.413, 7.402, 22.053], [7.41, 3.106, 22.328], [3.48, 3.106, 22.328], [1.509, 9.044, 22.303], [5.44, 9.045, 22.308], [3.475, 5.362, 23.478], [7.403, 5.362, 23.477], [5.436, 11.28, 23.558], [1.504, 11.28, 23.554], [1.507, 1.69, 24.803], [5.437, 1.69, 24.81], [3.474, 7.616, 24.694], [7.402, 7.617, 24.695]]}}, {"contact_face": "(10-11)", "contact_strains_percent": [5.4, 1.1], "area_angstrom2": 77.2, "formula": "As25Ga49Ni29P20Sb30", "electron_barrier_eV": 1.08, "hole_barrier_eV": 0.73, "interface_energy_J_per_m2": 0.92, "rough_electron_barriers_at_the_semiconductors_upper_and_lower_faces_from_the_field_in_its_middle_eV": [1.23, 0.93], "k_mesh": [4, 4, 1], "largest_force_eV_per_angstrom": 0.036, "relaxation_settled": true, "thickest_mixed_layer_angstrom": 0.0, "contact_atoms": 59, "contact_atoms_over_3.6_angstrom_from_the_semiconductors": 39, "structure_from_the_learned_potential": {"lattice_angstrom": [[-7.861, 3.931, 0.0], [-3.93, -7.861, 0.0], [3.804, -1.228, 40.504]], "species": ["Sb", "Sb", "Sb", "Ni", "Ni", "Ni", "Sb", "Sb", "Sb", "Ni", "Ni", "Ni", "Sb", "Sb", "Ni", "Sb", "Ni", "Ni", "Sb", "Sb", "Sb", "Ga", "Ga", "Ga", "Ga", "Ga", "As", "As", "As", "As", "As", "Ga", "Ga", "Ga", "Ga", "Ga", "P", "P", "P", "P", "P", "Ga", "Ga", "Ga", "Ga", "Ga", "As", "As", "As", "As", "As", "Ga", "Ga", "Ga", "Ga", "Ga", "P", "P", "P", "P", "P", "Ga", "Ga", "Ga", "Ga", "Ga", "As", "As", "As", "As", "As", "Ga", "Ga", "Ga", "Ga", "Ga", "P", "P", "P", "P", "P", "Ga", "Ga", "Ga", "Ga", "Ga", "As", "As", "As", "As", "As", "Ga", "Ga", "Ga", "Ga", "Ga", "P", "P", "P", "P", "P", "Ga", "Ga", "Ga", "Ga", "Ga", "As", "As", "As", "As", "As", "Ga", "Ga", "Ga", "Ga", "Ni", "Ni", "Sb", "Sb", "Sb", "Ni", "Ni", "Ni", "Sb", "Sb", "Sb", "Ni", "Ni", "Ni", "Sb", "Sb", "Sb", "Ni", "Ni", "Ni", "Sb", "Sb", "Sb", "Ni", "Ni", "Ni", "Sb", "Sb", "Sb", "Ni", "Ni", "Ni", "Sb", "Sb", "Sb", "Ni", "Ni", "Ni"], "cartesian_positions_angstrom": [[-2.678, -3.393, -16.309], [-6.6, -4.695, -16.294], [-6.594, 1.838, -16.278], [-1.22, -1.11, -16.128], [-9.099, -3.744, -16.073], [-5.156, -2.457, -16.084], [-3.741, -0.184, -15.95], [-3.748, -6.742, -15.956], [-7.662, -1.473, -15.924], [-4.501, -4.526, -14.756], [-4.456, 2.108, -14.74], [-8.463, 0.805, -14.744], [-1.433, -0.943, -13.541], [-5.288, -2.218, -13.465], [-3.806, -0.028, -13.433], [-9.165, -3.495, -13.419], [-7.692, -1.249, -13.404], [-3.775, -6.64, -13.412], [-6.247, -5.668, -13.176], [-2.286, -4.39, -13.136], [-6.192, 0.888, -13.139], [-11.658, -3.894, -11.367], [-7.607, -4.043, -11.252], [-4.098, -3.769, -11.218], [-7.893, -0.159, -11.216], [-3.954, 0.014, -11.158], [-7.872, 1.956, -9.891], [-3.982, -5.867, -9.83], [-7.794, -2.075, -9.737], [-3.964, 1.946, -9.708], [-3.914, -1.909, -9.681], [-9.85, -1.979, -8.355], [-5.954, 1.962, -8.318], [-5.897, -5.909, -8.296], [-1.91, -1.945, -8.307], [-5.881, -1.963, -8.24], [-9.847, -3.931, -6.98], [-1.95, -3.938, -6.993], [-5.889, -3.946, -6.948], [-5.908, 0.014, -6.951], [-1.954, 0.0, -6.954], [-7.861, -3.931, -5.61], [-7.861, 0.0, -5.61], [-3.93, -3.931, -5.61], [-3.93, 0.0, -5.61], [0.0, 0.0, -5.61], [-7.861, -1.965, -4.171], [-7.861, 1.965, -4.171], [-3.93, -1.965, -4.171], [-3.93, 1.965, -4.171], [-3.93, -5.896, -4.171], [-9.826, -1.965, -2.731], [-1.965, -1.965, -2.731], [-5.896, -1.965, -2.731], [-5.896, 1.965, -2.731], [-5.896, -5.896, -2.731], [-9.826, -3.931, -1.39], [-1.965, -3.931, -1.39], [-5.896, -3.931, -1.39], [-5.896, 0.0, -1.39], [-1.965, 0.0, -1.39], [-7.861, -3.931, -0.048], [-7.861, 0.0, -0.048], [-3.93, -3.931, -0.048], [-3.93, 0.0, -0.048], [0.0, 0.0, -0.048], [-7.861, -1.965, 1.39], [-7.861, 1.965, 1.39], [-3.93, -1.965, 1.39], [-3.93, 1.965, 1.39], [-3.93, -5.896, 1.39], [-9.826, -1.965, 2.83], [-1.965, -1.965, 2.83], [-5.896, -1.965, 2.83], [-5.896, 1.965, 2.83], [-5.896, -5.896, 2.83], [-9.826, -3.931, 4.172], [-1.965, -3.931, 4.172], [-5.896, -3.931, 4.172], [-5.896, 0.0, 4.172], [-1.965, 0.0, 4.172], [-7.861, -3.931, 5.513], [-7.861, 0.0, 5.513], [-3.93, -3.931, 5.513], [-3.93, 0.0, 5.513], [0.0, 0.0, 5.513], [-7.869, -1.958, 6.95], [-7.845, 1.962, 6.956], [-3.918, -1.971, 6.94], [-3.94, 1.965, 6.949], [-3.943, -5.898, 6.953], [-5.887, -1.946, 8.365], [-1.952, -1.993, 8.383], [-5.914, -5.899, 8.394], [-9.842, -1.949, 8.391], [-5.884, 1.964, 8.416], [-5.88, -3.9, 9.688], [-9.85, -3.91, 9.728], [-2.051, -0.04, 9.723], [-9.777, -0.0, 9.768], [-5.857, -0.015, 9.77], [-0.09, -0.038, 11.0], [-7.846, -3.879, 11.018], [-3.918, -3.836, 11.048], [-7.79, -0.064, 11.14], [-3.937, -0.076, 11.219], [-4.01, -5.874, 12.348], [-7.801, -5.818, 12.473], [-7.85, 1.962, 12.499], [-7.635, -2.036, 12.657], [-4.121, -2.052, 12.773], [-9.849, -2.41, 13.53], [-5.841, -5.034, 13.788], [-5.842, 2.361, 13.855], [-1.947, -2.338, 13.927], [-5.975, -2.516, 14.364], [-10.094, -3.741, 15.379], [-6.85, -0.268, 15.77], [-2.944, 1.048, 15.892], [-2.977, -5.348, 15.966], [-9.441, 0.727, 16.059], [-5.456, -4.555, 16.084], [-5.471, 1.912, 16.166], [-7.782, -3.53, 16.222], [-4.126, -2.299, 16.259], [-8.082, 2.878, 16.348], [-8.673, -1.306, 17.479], [-4.786, -6.605, 17.506], [-4.777, -0.063, 17.49], [-1.595, -3.02, 18.671], [-5.522, 2.244, 18.671], [-5.513, -4.326, 18.658], [-8.043, 3.163, 18.894], [-7.978, -3.358, 18.836], [-4.104, -2.087, 18.852], [-2.683, 0.204, 19.043], [-10.506, -2.426, 19.048], [-6.588, -1.092, 19.022], [-3.412, -4.104, 20.258], [-7.336, 1.134, 20.25], [-7.343, -5.408, 20.248], [-8.095, 3.406, 21.433], [-8.085, -3.153, 21.418], [-4.156, -1.845, 21.427], [-10.584, -2.201, 21.63], [-6.652, -0.905, 21.618], [-2.728, 0.422, 21.64], [-5.23, -5.195, 21.846], [-9.153, 0.048, 21.831], [-5.226, 1.351, 21.815], [-2.049, -1.634, 23.005], [-9.912, -4.246, 22.99], [-5.969, -2.942, 23.013]]}, "structure_relaxed_in_r2scan": {"lattice_angstrom": [[-7.861, 3.931, 0.0], [-3.93, -7.861, 0.0], [3.815, -1.315, 40.542]], "species": ["Sb", "Sb", "Sb", "Ni", "Ni", "Ni", "Sb", "Sb", "Sb", "Ni", "Ni", "Ni", "Sb", "Sb", "Ni", "Sb", "Ni", "Ni", "Sb", "Sb", "Sb", "Ga", "Ga", "Ga", "Ga", "Ga", "As", "As", "As", "As", "As", "Ga", "Ga", "Ga", "Ga", "Ga", "P", "P", "P", "P", "P", "Ga", "Ga", "Ga", "Ga", "Ga", "As", "As", "As", "As", "As", "Ga", "Ga", "Ga", "Ga", "Ga", "P", "P", "P", "P", "P", "Ga", "Ga", "Ga", "Ga", "Ga", "As", "As", "As", "As", "As", "Ga", "Ga", "Ga", "Ga", "Ga", "P", "P", "P", "P", "P", "Ga", "Ga", "Ga", "Ga", "Ga", "As", "As", "As", "As", "As", "Ga", "Ga", "Ga", "Ga", "Ga", "P", "P", "P", "P", "P", "Ga", "Ga", "Ga", "Ga", "Ga", "As", "As", "As", "As", "As", "Ga", "Ga", "Ga", "Ga", "Ni", "Ni", "Sb", "Sb", "Sb", "Ni", "Ni", "Ni", "Sb", "Sb", "Sb", "Ni", "Ni", "Ni", "Sb", "Sb", "Sb", "Ni", "Ni", "Ni", "Sb", "Sb", "Sb", "Ni", "Ni", "Ni", "Sb", "Sb", "Sb", "Ni", "Ni", "Ni", "Sb", "Sb", "Sb", "Ni", "Ni", "Ni"], "cartesian_positions_angstrom": [[-2.682, -3.373, -16.31], [-6.605, -4.676, -16.308], [-6.598, 1.855, -16.292], [-1.221, -1.111, -16.128], [-9.112, -3.731, -16.073], [-5.159, -2.425, -16.124], [-3.739, -0.174, -15.953], [-3.759, -6.718, -15.961], [-7.648, -1.47, -15.922], [-4.497, -4.508, -14.763], [-4.452, 2.082, -14.752], [-8.445, 0.78, -14.727], [-1.428, -0.976, -13.529], [-5.258, -2.265, -13.454], [-3.81, -0.069, -13.437], [-9.175, -3.536, -13.401], [-7.684, -1.278, -13.404], [-3.786, -6.663, -13.419], [-6.263, -5.72, -13.192], [-2.288, -4.452, -13.139], [-6.192, 0.863, -13.144], [-11.655, -3.857, -11.349], [-7.574, -4.032, -11.255], [-4.074, -3.76, -11.207], [-7.87, -0.195, -11.213], [-3.958, 0.029, -11.155], [-7.873, 1.952, -9.908], [-3.974, -5.85, -9.795], [-7.804, -2.087, -9.705], [-3.959, 1.964, -9.692], [-3.922, -1.896, -9.666], [-9.849, -1.976, -8.326], [-5.96, 1.959, -8.323], [-5.893, -5.906, -8.281], [-1.906, -1.936, -8.311], [-5.886, -1.964, -8.227], [-9.85, -3.937, -6.971], [-1.948, -3.927, -6.984], [-5.89, -3.944, -6.934], [-5.909, 0.017, -6.943], [-1.954, 0.001, -6.943], [-7.861, -3.931, -5.61], [-7.861, 0.0, -5.61], [-3.93, -3.931, -5.61], [-3.93, 0.0, -5.61], [0.0, 0.0, -5.61], [-7.861, -1.965, -4.171], [-7.861, 1.965, -4.171], [-3.93, -1.965, -4.171], [-3.93, 1.965, -4.171], [-3.93, -5.896, -4.171], [-9.826, -1.965, -2.731], [-1.965, -1.965, -2.731], [-5.896, -1.965, -2.731], [-5.896, 1.965, -2.731], [-5.896, -5.896, -2.731], [-9.826, -3.931, -1.39], [-1.965, -3.931, -1.39], [-5.896, -3.931, -1.39], [-5.896, 0.0, -1.39], [-1.965, 0.0, -1.39], [-7.861, -3.931, -0.048], [-7.861, 0.0, -0.048], [-3.93, -3.931, -0.048], [-3.93, 0.0, -0.048], [0.0, 0.0, -0.048], [-7.861, -1.965, 1.39], [-7.861, 1.965, 1.39], [-3.93, -1.965, 1.39], [-3.93, 1.965, 1.39], [-3.93, -5.896, 1.39], [-9.826, -1.965, 2.83], [-1.965, -1.965, 2.83], [-5.896, -1.965, 2.83], [-5.896, 1.965, 2.83], [-5.896, -5.896, 2.83], [-9.826, -3.931, 4.172], [-1.965, -3.931, 4.172], [-5.896, -3.931, 4.172], [-5.896, 0.0, 4.172], [-1.965, 0.0, 4.172], [-7.861, -3.931, 5.513], [-7.861, 0.0, 5.513], [-3.93, -3.931, 5.513], [-3.93, 0.0, 5.513], [0.0, 0.0, 5.513], [-7.868, -1.957, 6.948], [-7.842, 1.964, 6.953], [-3.919, -1.969, 6.94], [-3.936, 1.966, 6.949], [-3.943, -5.898, 6.952], [-5.888, -1.936, 8.369], [-1.95, -1.99, 8.379], [-5.912, -5.897, 8.397], [-9.84, -1.947, 8.389], [-5.882, 1.965, 8.415], [-5.884, -3.896, 9.681], [-9.847, -3.907, 9.718], [-2.044, -0.038, 9.718], [-9.775, 0.004, 9.755], [-5.85, -0.003, 9.767], [-0.084, -0.027, 10.99], [-7.85, -3.87, 11.014], [-3.914, -3.832, 11.03], [-7.789, -0.067, 11.126], [-3.928, -0.076, 11.213], [-4.019, -5.862, 12.334], [-7.792, -5.815, 12.467], [-7.841, 1.971, 12.48], [-7.629, -2.023, 12.642], [-4.107, -2.049, 12.756], [-9.84, -2.431, 13.485], [-5.834, -4.983, 13.772], [-5.837, 2.37, 13.85], [-1.934, -2.388, 13.898], [-5.961, -2.516, 14.352], [-10.076, -3.709, 15.37], [-6.877, -0.229, 15.741], [-2.965, 1.038, 15.864], [-2.99, -5.314, 15.934], [-9.441, 0.754, 16.059], [-5.484, -4.539, 16.104], [-5.481, 1.958, 16.177], [-7.781, -3.469, 16.194], [-4.139, -2.243, 16.233], [-8.081, 2.934, 16.346], [-8.689, -1.316, 17.465], [-4.824, -6.595, 17.507], [-4.792, -0.032, 17.481], [-1.606, -3.018, 18.662], [-5.531, 2.247, 18.673], [-5.52, -4.341, 18.67], [-8.047, 3.156, 18.913], [-7.962, -3.368, 18.841], [-4.134, -2.09, 18.84], [-2.704, 0.204, 19.043], [-10.519, -2.417, 19.035], [-6.603, -1.086, 19.002], [-3.412, -4.12, 20.26], [-7.339, 1.109, 20.253], [-7.345, -5.427, 20.27], [-8.099, 3.368, 21.454], [-8.089, -3.191, 21.429], [-4.163, -1.881, 21.437], [-10.589, -2.233, 21.642], [-6.677, -0.944, 21.628], [-2.746, 0.392, 21.656], [-5.225, -5.228, 21.871], [-9.159, 0.023, 21.843], [-5.24, 1.319, 21.837], [-2.048, -1.67, 23.029], [-9.917, -4.288, 23.021], [-5.954, -2.978, 23.045]]}}], "notes_on_the_results": {"notes": ["the search could add or remove atoms at the chemical potentials given, as if from a reservoir, and the interface energy includes what that gained; had the two crystals been their only source, with pure elements left over or the alloy's proportions shifted, the same cells would give 1.19 J/m², or less if those elements reacted in turn", "along (001) this ordered alloy is a stack of pure planes, and the search tried only three of each face's four endings, so which parent compound's layer meets the contact, and a surplus of up to a plane, may come from that limit or from only a slight preference"]}, "run_times": ["structure search with the learned potential PET-MAD, 2 runs (153 to 190 atoms): 667 to 836 s each on 16 vCPUs (AMD EPYC).", "r²SCAN relaxation in our DFT code (190 atoms): 306 s on 60 vCPUs (AMD EPYC).", "r²SCAN single point in our DFT code (190 atoms): 874 s on 60 vCPUs (AMD EPYC).", "r²SCAN relaxation in our DFT code (153 atoms): 249 s on 16 vCPUs (Intel Xeon).", "r²SCAN single point in our DFT code (153 atoms): 368 s on 60 vCPUs (AMD EPYC)."]}